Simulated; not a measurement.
{"formula": "Sr8Cr3N8", "space_group": "C2/m", "property": "Bader charges", "method": {"name": "r²SCAN, with Bader's analysis of the density", "program": "our DFT code", "known_error": "In our tests on over 100 crystals, our DFT code's and VASP's mean charges of an element differed by 0.01 e in the median, and by about 0.3 e at most, in perchlorates, where our DFT code's match a calculation with all the electrons."}, "notes": ["Sites are numbered by element in the order of the structure's list, and are given only where an element's atoms differ by 0.05 e or more.", "A Bader charge is not an oxidation state: in a salt it's usually smaller, and in an alloy it also counts how the atoms share the space.", "Our own script averages the atoms' charges, and gives any maximum of the density on a bond between two like atoms of a non-metal or metalloid to those atoms.", "The remaining notes are on the crystal's structure and ground state.", "r²SCAN can choose the wrong magnetic order, or give one to a crystal that really has none.", "r²SCAN puts the magnetic metals Cr, Fe and Co too low in energy beside many of their compounds, so this crystal's energy above the hull may be too high."], "caution": "The crystal's structure or ground state is in some doubt; see the notes after the results.", "values": {"mean_charges_e": {"Sr": 1.41, "Cr": 0.67, "N": -1.66}, "charges_of_unlike_sites_e": {"Cr1": -0.12, "Cr2": 1.07, "N1": -1.78, "N2": -1.63, "N3": -1.59, "N4": -1.66}, "mean_basin_volumes_Å3": {"Sr": 19.3, "Cr": 21.1, "N": 18.6}}, "structure": {"cell": {"a": 19.042, "b": 5.301, "c": 7.594, "beta": 106.91}, "sites": [["Sr", "4i", 0.0975, 0, 0.4498], ["Sr", "4i", 0.1669, 0, 0.9691], ["Sr", "4i", 0.3027, 0, 0.6997], ["Sr", "4i", 0.4696, 0, 0.23], ["Cr", "2a", 0, 0, 0], ["Cr", "4i", 0.3126, 0, 0.2972], ["N", "4i", 0.026, 0, 0.7926], ["N", "4i", 0.2274, 0, 0.3332], ["N", "4i", 0.3182, 0, 0.0779], ["N", "4i", 0.3916, 0, 0.4813]], "relaxed_in": "r²SCAN", "starting_structure": "a calculated one from the Materials Project"}, "ground_state": {"method": "r²SCAN", "program": "our DFT code", "energy_above_hull_meV_per_atom": 58, "magnetic_order": "antiferromagnetic"}, "notes_on_the_results": {"notes": ["The remaining notes are on the crystal's structure and ground state.", "In its magnetic order, a distortion shifts atoms by up to 0.02 Å, which is averaged out in the structure that is given.", "Calculated moments can open a gap as narrow as this crystal's in one that is really a metal, as r²SCAN's do in TaSe₂, though a real gap may also be wider."]}, "run_times": {"this_property": ["Our DFT code, r²SCAN single point with Bader charges (76 atoms, 96 k-points, spin-polarised): 25 min on 32 vCPUs (AMD EPYC)."]}}